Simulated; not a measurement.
{"formula": "ScPoAt", "space_group": "Pmmn", "property": "relaxed structure and formation energy", "method": {"name": "r²SCAN+rVV10", "program": "our DFT code", "known_error": "On layered crystals in our tests, it missed measured formation enthalpies by 0.08 eV per atom and volumes by 1.9% on average."}, "notes": ["The values with spin–orbit coupling rest on a further run, with no atom moved. All the others leave it out. In our tests on six compounds, our DFT code and VASP differed by 0.01 eV per atom on average in the coupling's effect on the formation energy. The states at the Fermi level that it has with the coupling are averaged over about 0.1 eV.", "The hull is built from a list of measured and predicted phases of these elements, in the same method. Most of those were relaxed by a learned potential and then loosely by DFT, which in a few left the potential's cell as it was.", "The density takes Po's mass number as 209.", "Our list of phases has no other structure of this formula, so none was compared.", "Nearly all the compounds of At and Po from which the hull is built are copies of like elements' compounds, so a missing competing phase is likelier than usual.", "Spin–orbit coupling, left out unless a result names it, is strong in At. In our r²SCAN tests it raised four astatides' formation energies by 0.2 eV per At atom, lowered KAtF₄'s by as much, and narrowed the astatides' gaps by up to 0.9 eV.", "Without spin–orbit coupling, the gap in r²SCAN+rVV10 of a compound of Pb, Bi or Po can be far wider than the real one, as it is in PbTe and Bi₂Te₃.", "With spin–orbit coupling a gap in r²SCAN+rVV10 is usually too narrow, so it needn't be nearer the real one than the gap without."], "caution": "Some of these results are doubtful; see the notes after them.", "structure": {"origin_choice": 2, "cell": {"a": 4.171, "b": 5.995, "c": 8.654}, "sites": [["Sc", "2a", 0.25, 0.25, 0.123], ["Po", "2b", 0.25, 0.75, 0.1253], ["At", "2b", 0.25, 0.75, 0.6292]], "relaxed_in": "r²SCAN+rVV10", "before_relaxation": {"source": "a guess, made by putting other elements into another crystal's structure, with its cell estimated from like compounds, by learned potentials and a fit to DFT's volumes", "space_group": "Pmmn", "origin_choice": 2, "cell": {"a": 4.186, "b": 5.987, "c": 9.53}, "sites": [["Sc", "2a", 0.25, 0.25, 0.1139], ["Po", "2b", 0.25, 0.75, 0.1117], ["At", "2b", 0.25, 0.75, 0.6596]]}}, "values": {"formation_energy_eV_per_atom": -1.126, "energy_above_hull_meV_per_atom": 7, "band_gap_eV": 0.62, "gap_is_direct": false, "least_direct_gap_eV": 0.67, "density_g_per_cm3": 7.12, "volume_Å3_per_atom": 36.06, "magnetic_order": "none", "formation_energy_with_spin_orbit_eV_per_atom": -1.0, "band_gap_with_spin_orbit_eV": 0.0, "states_at_fermi_level_with_spin_orbit_per_eV_per_atom": 0.07, "dimensions_of_bonding": 2, "is_polar": false, "nearest_neighbours_Å": {"Sc–At": 2.99, "Sc–Po": 2.99}, "neighbours": {"Sc": "2 At at 2.99 Å and 4 Po (2 at 2.99 and 2 at 3.00 Å)", "Po": "4 Sc (2 at 2.99 and 2 at 3.00 Å)", "At": "2 Sc at 2.99 Å (88° apart)"}, "lowest_mixture_of_other_formulas": [{"formula": "Sc2Po3", "space_group": "P-1", "share_of_atoms": 0.556, "formation_energy_eV_per_atom": -1.115, "structure_is_by_analogy": true}, {"formula": "ScAt3", "space_group": "R-3", "share_of_atoms": 0.444, "formation_energy_eV_per_atom": -1.157, "structure_is_by_analogy": true}], "energy_above_that_mixture_meV_per_atom": 7}, "notes_on_the_results": {"notes": ["DFT reaches this structure both by itself and after a learned potential has taken the relaxation's first steps. No distortion of lower symmetry was looked for, except any that an order of spins or orbitals brings, so the crystal may be unstable against one.", "With a gap as narrow as this crystal's, r²SCAN+rVV10 can put the wrong valley lowest, as it does in Ge.", "The strongest bonds, judged by their lengths, form layers, and the shortest contact between those is At–At at 4.28 Å.", "The formation energy is relative to hcp Sc (ferromagnetic in r²SCAN+rVV10, unlike the real metal; the moments lower that metal by about 40 meV per Sc atom), simple cubic Po and solid At₂ (a calculated form, as the solid has never been made).", "Polonium and astatine have no stable isotopes, so this crystal is radioactive.", "No moments survive from a start with parallel spins.", "The band gap is indirect, from Γ to a point near k = (0.48, 0, 0). The least direct gap lies at Γ. Here k is in the reciprocal axes of the conventional cell.", "With spin–orbit coupling it has no gap, as the valence and conduction bands overlap by at least 0.04 eV."]}, "run_times": {"relaxation_and_ground_state": ["The learned potential PET-MAD, first guess at the structure, which DFT may not use (6 atoms): 10 s on 4 vCPUs (Intel Xeon).", "Our DFT code, r²SCAN+rVV10 single point, 5 runs (6 atoms): from 14 s (48 k-points) to 58 s (40 k-points, spin-polarised) on 4 vCPUs (Intel Xeon), summing to 3.0 min.", "Our DFT code, r²SCAN+rVV10 relaxation, 3 runs (6 atoms): from 1.9 min (48 k-points, 11 steps) to 6.2 min (96 k-points, 20 steps) on 4 vCPUs (Intel Xeon), summing to 10 min.", "Our DFT code, r²SCAN+rVV10 relaxation (6 atoms, 180 k-points, 6 steps): 48 s on 16 vCPUs (Intel Xeon).", "Our DFT code, r²SCAN+rVV10 single point with band energies (6 atoms, 108 k-points, bands at 138 k-points): 18 s on 16 vCPUs (Intel Xeon).", "Our DFT code, r²SCAN+rVV10 single point with band energies, 2 runs (6 atoms, 108 k-points): 17 s (bands at 16 k-points) and 28 s (bands at 8 k-points) on 4 vCPUs (Intel Xeon).", "Our DFT code, r²SCAN+rVV10+SOC single point with band energies (6 atoms, 48 k-points, bands at 13 k-points): 33 s on 16 vCPUs (Intel Xeon).", "Our DFT code, r²SCAN+rVV10+SOC single point with density of states (6 atoms, 108 k-points, 864-point k-mesh for the density of states): 2.6 min on 16 vCPUs (Intel Xeon).", "Together these used 2.1 vCPU-hours."]}}